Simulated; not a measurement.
{"property": "formation energy and charge levels of a defect in a 2D semiconductor or insulator", "host": "monolayer PtS₂ (1T)", "formula": "PtS2", "defect": "Rh on a site of Pt beside a vacancy on a site of S", "symbol": "Rh_Pt–v_S", "series": ["Atoms on a site of Pt, beside a vacancy on a site of S, in monolayer PtS₂, with what is put in changing", "Monolayers with Rh on the site of a cation beside a vacancy on the site of an anion, with the host changing"], "method": "Plane-wave PAW DFT in our DFT code, on a free-standing monolayer that repeats only in its plane, with no symmetry and no vibrations. r²SCAN+rVV10 made 62 rough relaxations in a cell of 36 sites at one k-point, from different sites, remade bonds, random moves and net spins, and from the lowest neutral shapes among 120 relaxations in a learned potential. The search had no starts from the learned potential PET-MAD. In 3,051 other cases its starts gave a neutral form over 0.1 eV (4% of a typical gap) below the other first starts' in 1.0%, and such a form of another defect in 2.4%. That test covered only neutral states. r²SCAN+rVV10 relaxed the lowest few at each charge in the main cell of 75 sites at Γ, and HSE06, which has no dispersion here, relaxed the lowest few of those, and each charge's shape at the next. r²SCAN+rVV10 also tried HSE06's lowest. rev-vdW-DF2 relaxed only r²SCAN+rVV10's lowest, or failing that HSE06's. Each of these three functionals has its own lattice, which is held. Forces were brought under 0.025 eV/Å. The charges from −2 to +2 were tried. The screened hybrid is a single point on HSE06's structure. It is r²SCAN with a share of exact exchange that follows the sheet's calculated screening, from 7% at short range to 100% at long range. Spin–orbit coupling is only in the values that name it, which are single points with any moment along the normal. Each listed charge's lowest state in the main cell was tested by our DFT code's search for lower electronic states. A charged cell is corrected to a lone defect by our own form of the dielectric-slab correction (after Komsa and others, Phys. Rev. X 4, 031044), with r²SCAN+rVV10's static polarisabilities and the far atoms' potentials.", "lab_check_and_known_error": "This kind missed its lab check for levels, sites and ionisation energies, and passed it for the type of doping. The levels were measured by tunnelling in Mo and W dichalcogenides on substrates, while these sheets are free, and are themselves uncertain by 0.1 to 0.35 eV. With spin–orbit shifts added, HSE06's one-electron levels missed 21 measured depths by 0.30 eV on average (14% of the gap, against a mark of 10%), mostly by being shallower, and ordered 87% of clearly different pairs rightly. Its charge transition levels missed 12 by 0.29 eV (15%), the screened hybrid's by 0.27 (14%), and both ordered only 55% rightly. HSE06 had the measured type of doping in 24 of 26 cases, and the site, shape or spin in 10 of 14, some of them measured on thicker crystals, and two hosts' ionisation energies missed by 3% on average. Before doubtful measurements were set aside those were 25 of 29, 10 of 15 and, for three hosts, 6%. No formation energy was checked against a measurement. In r²SCAN+rVV10, and mostly in Mo and W dichalcogenides, a cell about twice as large moved formation energies and levels by 0.02 eV on average (under 1% of the mean energy or gap), though a shallow carrier's can move by 0.2. In that functional VASP repeated 49 formation energies to 0.02 eV on average (0.7% of their mean size), and 99 levels to under 0.01 eV (0.3% of the gap). In 59 cases from across this kind, a search with three times the starts found an HSE06 state that was over 0.1 eV lower (4% of a typical gap) at 10 of 195 charges, by up to 0.85 eV, though at none in a Mo or W dichalcogenide.", "definitions": "A defect counts as named while its guests stay near their sites and no other atom leaves its own by most of a bond. Other defects of the same atoms, such as swaps, weren't searched in full. Charge transition levels are thermodynamic, between the lowest shapes and spins found at each charge, and include the weakly screened energy of charging a sheet in vacuum. Of the band gaps, only the screened hybrid's and G₀W₀'s have that energy too, so a level just beyond another method's edge (a negative depth) can be inside a free sheet's gap. The screened hybrid's depths can be a few tenths of an eV too large, as its gap is mostly wider than G₀W₀'s and lacks spin–orbit coupling. A substrate or a dielectric would narrow the gap, and make donors and acceptors shallower. A carrier spreads over the cell if its mean weight on the outer half of the atoms is over 60% of that on all. A charge that is only such a carrier isn't counted, and a method that doesn't hold a charge has no value for its levels. A defect that is positive at mid-gap acts as a donor, and one that is negative as an acceptor, while a neutral one may still be a deep trap. There two charges are given where a level lies within 0.1 eV, and a neutral defect's spread carrier counts as given up. The screening length is 2π times the in-plane polarisability. One-electron levels are Kohn–Sham eigenvalues above that method's valence band, aligned by the far atoms with no charge correction. They're among the ten bands on either side of the last filled one, less those that spread over the cell. Without spin or spin–orbit coupling each holds two electrons. HSE06's solid reservoirs have r²SCAN+rVV10's cells, which are scaled to its own minimum unless they hold layers, chains or molecules. In a limit that is rich in one of the host's elements, the monolayer sets the other's, and no further compound is considered. A method in which the monolayer is unstable against its elements has no such limits. Heights count from the bent sheet, and nearest atoms are in Å from the defect's middle, with z along the normal. Moments are Hirshfeld's. A small v is a vacancy.", "notes": ["HSE06 suits metals poorly, so its formation energies that rest on metallic Pt are less sure, though the levels don't rest on that. In HSE06, r²SCAN+rVV10 and rev-vdW-DF2 that metal has a cohesion of about 4.9, 6.1 and 5.9 eV an atom.", "HSE06 suits metals poorly, so its formation energies that rest on metallic Rh are less sure, though the levels don't rest on that. In HSE06, r²SCAN+rVV10 and rev-vdW-DF2 that metal has a cohesion of about 4.4, 5.8 and 6.1 eV an atom.", "In HSE06 the level to the charge +2 lies well inside the valence band, and isn't listed."], "host_values": {"lattice_constants_Å": {"HSE06": [3.525], "r²SCAN+rVV10": [3.524], "rev-vdW-DF2": [3.551]}, "bonds_in_HSE06_Å": {"Pt–S": [2.38]}, "band_gap_eV": {"HSE06": 2.69, "screened hybrid": 3.16, "r²SCAN+rVV10": 2.06, "rev-vdW-DF2": 1.76, "r²SCAN+rVV10 with spin–orbit coupling": 2.02, "G₀W₀ from r²SCAN, on HSE06's structure": 3.03}, "valence_band_from_the_vacuum_eV": {"HSE06": -7.02, "screened hybrid": -7.26, "r²SCAN+rVV10": -6.68, "rev-vdW-DF2": -6.56, "r²SCAN+rVV10 with spin–orbit coupling": -6.6}, "static_screening_length_in_r²SCAN+rVV10_Å": 37.1, "carriers_trapped_by_the_perfect_sheet": {"about": "In the same cells and methods, the sheet with no defect was searched for a pair of holes or of electrons that traps itself, from joined atoms and broken bonds, and in HSE06 for a single carrier, from a few distortions. A positive depth means that they are lower trapped than in the band, and a negative one that the state is metastable. No barrier to trapping was calculated, and none of this was checked against a measurement.", "states": [{"carriers": "an electron", "structure_in_HSE06": "No bond is made or broken. The largest moment is 0.37 μB, on Pt.", "transition": "(0/-1)", "below_the_conduction_band_eV": {"HSE06": -0.29, "screened hybrid": 0.0}}, {"carriers": "a hole", "structure_in_HSE06": "No bond is made or broken. The largest moment is 0.27 μB, on S.", "transition": "(+1/0)", "above_the_valence_band_eV": {"HSE06": -0.38}}]}, "formation_energy_eV_per_formula_unit": {"HSE06": -1.43, "r²SCAN+rVV10": -1.1, "rev-vdW-DF2": -0.99}}, "formation_energy_when_neutral_eV": {"from fcc Rh, fcc Pt and α-S": {"HSE06": 1.83, "r²SCAN+rVV10": 2.11, "rev-vdW-DF2": 2.02}, "on the two limits": "They are lower bounds, since a guest's own compounds with the host's elements may form first, which can raise them by several eV.", "Pt-rich, with Rh from fcc Rh": {"HSE06": 1.11, "r²SCAN+rVV10": 1.56, "rev-vdW-DF2": 1.52}, "S-rich, with Rh from fcc Rh": {"HSE06": 0.4, "r²SCAN+rVV10": 1.0, "rev-vdW-DF2": 1.03}}, "energy_to_part_it_into_its_two_neutral_defects_eV": {"HSE06": 0.82, "r²SCAN+rVV10": 0.56, "rev-vdW-DF2": 0.45}, "charge_with_the_Fermi_level_at_mid_gap": {"HSE06": "0", "screened hybrid": "0", "r²SCAN+rVV10": "0", "rev-vdW-DF2": "0"}, "charges_stable_within_the_gap": {"HSE06": [1, 0, -1], "screened hybrid": [1, 0, -1]}, "charge_transition_levels": [{"transition": "(+1/0)", "from_the_vacuum_eV": {"HSE06": -6.55, "screened hybrid": -6.59, "r²SCAN+rVV10": -6.56, "rev-vdW-DF2": -6.51, "r²SCAN+rVV10 with spin–orbit coupling": -6.53}, "above_the_valence_band_eV": {"HSE06": 0.46, "screened hybrid": 0.67, "r²SCAN+rVV10": 0.12, "rev-vdW-DF2": 0.05, "r²SCAN+rVV10 with spin–orbit coupling": 0.07}, "below_the_conduction_band_eV": {"HSE06": 2.22, "screened hybrid": 2.49, "r²SCAN+rVV10": 1.94, "rev-vdW-DF2": 1.71, "r²SCAN+rVV10 with spin–orbit coupling": 1.95}}, {"transition": "(0/-1)", "from_the_vacuum_eV": {"HSE06": -5.43, "screened hybrid": -5.49, "r²SCAN+rVV10": -5.48, "rev-vdW-DF2": -5.51, "r²SCAN+rVV10 with spin–orbit coupling": -5.46}, "above_the_valence_band_eV": {"HSE06": 1.58, "screened hybrid": 1.78, "r²SCAN+rVV10": 1.2, "rev-vdW-DF2": 1.05, "r²SCAN+rVV10 with spin–orbit coupling": 1.14}, "below_the_conduction_band_eV": {"HSE06": 1.1, "screened hybrid": 1.38, "r²SCAN+rVV10": 0.86, "rev-vdW-DF2": 0.71, "r²SCAN+rVV10 with spin–orbit coupling": 0.88}}, {"transition": "(-1/-2)", "from_the_vacuum_eV": {"HSE06": -3.95, "screened hybrid": -3.95, "r²SCAN+rVV10": -3.87, "rev-vdW-DF2": -3.88, "r²SCAN+rVV10 with spin–orbit coupling": -3.83}, "above_the_valence_band_eV": {"HSE06": 3.06, "screened hybrid": 3.31, "r²SCAN+rVV10": 2.81, "rev-vdW-DF2": 2.68, "r²SCAN+rVV10 with spin–orbit coupling": 2.76}, "below_the_conduction_band_eV": {"HSE06": -0.38, "screened hybrid": -0.15, "r²SCAN+rVV10": -0.75, "rev-vdW-DF2": -0.92, "r²SCAN+rVV10 with spin–orbit coupling": -0.75}, "notes_on_the_results": {"caution": ["In HSE06 and the screened hybrid the perfect sheet's own level for trapped electrons is deeper than this one or within 0.2 eV of it, so in this step the defect holds them little better, if at all."]}}], "agreement_of_the_methods": "HSE06, r²SCAN+rVV10 and rev-vdW-DF2 agree on the sign of the formation energy from the elements, and span 0.28 eV, or 13% of the largest. HSE06, screened hybrid, r²SCAN+rVV10 and rev-vdW-DF2 agree on its charge at mid-gap. From the vacuum, the 4 functionals' (+1/0) levels span 0.08 eV, or 3% of HSE06's gap. From the vacuum, the 4 functionals' (0/-1) levels span 0.08 eV, or 3% of HSE06's gap. From the vacuum, the 4 functionals' (-1/-2) levels span 0.08 eV, or 3% of HSE06's gap.", "states": [{"charge": 1, "method": "HSE06", "net_spin_μB": 0, "structure": "One Rh lies on a site of Pt, with 5 S at 2.27, 2.34 (×2) and 2.36 (×2) Å. A site of S is empty, and around it Pt–Pt is 3.57 Å, against 3.53 Å in the perfect sheet. The two sites are 2.38 Å apart.", "Bader_charges_e": ["Rh +0.52"], "one_electron_levels_in_the_gap_eV": {"HSE06": ["0.05 (×3): filled, 68% on S, 20% on Pt, 12% on Rh", "1.05: empty, 61% on S, 33% on Pt, 6% on Rh", "2.02: empty, 53% on S, 45% on Pt", "2.68: empty, 53% on S, 29% on Pt, 18% on Rh"], "r²SCAN+rVV10 with spin–orbit coupling": ["0.07 (×2): filled", "0.19 (×2): filled", "0.49 (×2): empty", "1.35 (×2): empty", "1.91 (×2): empty"]}, "charge_correction_eV": 0.78, "nearest_atoms": ["Rh 0.00 -1.02 0.01", "S 0.00 -2.97 -1.15", "S 1.74 -2.01 1.22", "S -1.74 -2.01 1.22", "S 1.76 -0.01 -1.19", "S -1.76 -0.01 -1.19", "Pt 1.78 2.03 -0.06", "Pt -1.78 2.03 -0.06", "S 0.00 3.04 -1.24", "S 3.49 1.03 1.21", "S -3.49 1.03 1.21", "S -1.75 4.04 1.20", "S 1.75 4.04 1.20", "Pt 1.76 -4.06 0.00", "Pt -1.76 -4.06 0.01", "Pt 3.53 -1.02 0.01", "Pt -3.53 -1.02 0.01"], "next_states_found": [{"higher_by_eV": {"HSE06": 0.42}, "net_spin_μB": 2, "structure": "One Rh lies 0.15 Å along the normal and 0.08 Å sideways from a site of Pt, with 5 S at 2.26 (×2), 2.33, 2.36 and 2.40 Å. A site of S is empty, and around it Pt–Pt is 3.45 Å, against 3.53 Å in the perfect sheet. The two sites are 2.37 Å apart."}]}, {"charge": 0, "method": "HSE06", "net_spin_μB": 1, "structure": "One Rh lies on a site of Pt, with 5 S at 2.27, 2.34 (×2) and 2.36 (×2) Å. A site of S is empty, and around it Pt–Pt is 3.46 Å, against 3.53 Å in the perfect sheet. The two sites are 2.37 Å apart.", "largest_moments_μB": ["Pt 0.16", "S 0.16", "Pt 0.16", "S 0.16"], "Bader_charges_e": ["Rh +0.53"], "one_electron_levels_in_the_gap_eV": {"HSE06": ["0.03: up, filled, 78% on S, 20% on Pt", "0.08 (×2): up, filled, 70% on S, 18% on Pt, 12% on Rh", "0.13: up, filled, 54% on S, 24% on Pt, 22% on Rh", "0.66: up, filled, 64% on S, 32% on Pt, 5% on Rh", "1.90: up, empty, 52% on S, 46% on Pt", "0.05: down, filled, 78% on S, 20% on Pt", "0.11 (×2): down, filled, 72% on S, 16% on Pt, 12% on Rh", "0.15: down, filled, 57% on S, 23% on Pt, 20% on Rh", "1.39: down, empty, 57% on S, 35% on Pt, 8% on Rh", "2.43: down, empty, 53% on S, 45% on Pt"], "r²SCAN+rVV10 with spin–orbit coupling": ["0.04 (×2): filled", "0.10 (×2): filled", "0.14 (×2): filled", "0.29 (×2): filled", "0.44: filled", "0.76: empty", "1.37: empty", "1.67: empty", "1.99: empty"]}, "nearest_atoms": ["Rh 0.00 -1.01 -0.02", "S 0.00 -2.98 -1.16", "S 1.74 -0.02 -1.23", "S -1.75 -0.02 -1.23", "S 1.74 -2.01 1.22", "S -1.75 -2.01 1.22", "Pt 1.73 2.02 -0.06", "Pt -1.73 2.02 -0.07", "S 0.00 3.03 -1.26", "S 3.46 1.01 1.21", "S -3.47 1.01 1.21", "S -1.73 4.04 1.19", "S 1.73 4.04 1.19", "Pt 1.75 -4.06 0.01", "Pt -1.75 -4.06 0.01", "Pt 3.51 -1.02 -0.01", "Pt -3.51 -1.02 -0.01"]}, {"charge": -1, "method": "HSE06", "net_spin_μB": 0, "structure": "One Rh lies 0.05 Å along the normal from a site of Pt, with 5 S at 2.29, 2.32 (×2) and 2.38 (×2) Å. A site of S is empty, and around it Pt–Pt is 3.37 Å, against 3.53 Å in the perfect sheet. The two sites are 2.38 Å apart.", "Bader_charges_e": ["Rh +0.54"], "one_electron_levels_in_the_gap_eV": {"HSE06": ["0.04 (×2): filled, 74% on S, 18% on Pt, 8% on Rh", "0.13 (×2): filled, 74% on S, 19% on Pt, 7% on Rh", "0.17: filled, 68% on S, 18% on Pt, 14% on Rh", "0.26: filled, 53% on S, 23% on Pt, 23% on Rh", "1.00: filled, 60% on S, 34% on Pt, 7% on Rh", "2.32: empty, 52% on S, 46% on Pt"], "r²SCAN+rVV10 with spin–orbit coupling": ["0.06 (×2): filled", "0.14 (×2): filled", "0.17 (×2): filled", "0.23 (×2): filled", "0.43 (×2): filled", "0.75 (×2): filled", "1.72 (×2): empty"]}, "charge_correction_eV": 0.8, "nearest_atoms": ["Rh 0.00 -1.00 -0.07", "S 0.00 -3.00 -1.17", "S 1.74 -0.03 -1.27", "S -1.74 -0.03 -1.27", "S 1.75 -2.00 1.20", "S -1.75 -2.00 1.20", "Pt -1.68 1.98 -0.10", "Pt 1.68 1.98 -0.10", "S 0.00 3.02 -1.30", "S 3.44 0.99 1.18", "S -3.44 0.99 1.18", "S -1.72 4.01 1.16", "S 1.72 4.01 1.16", "Pt 1.75 -4.06 0.01", "Pt -1.75 -4.06 0.01", "Pt 3.50 -1.03 -0.04", "Pt -3.50 -1.03 -0.04"]}, {"charge": -2, "method": "HSE06", "net_spin_μB": 1, "structure": "One Rh lies on a site of Pt, with 5 S at 2.28, 2.32 (×2) and 2.39 (×2) Å. A site of S is empty, and around it Pt–Pt is 3.42 Å, against 3.53 Å in the perfect sheet. The two sites are 2.38 Å apart.", "largest_moments_μB": ["Pt 0.26", "Pt 0.26", "S 0.22", "S 0.22", "Rh -0.07"], "Bader_charges_e": ["Rh +0.54"], "one_electron_levels_in_the_gap_eV": {"HSE06": ["0.01: up, filled, 70% on S, 26% on Pt", "0.13 (×2): up, filled, 68% on S, 22% on Pt, 10% on Rh", "0.18: up, filled, 67% on S, 23% on Pt, 11% on Rh", "0.24 (×2): up, filled, 72% on S, 22% on Pt, 7% on Rh", "0.39: up, filled, 53% on S, 28% on Pt, 19% on Rh", "0.77: up, filled, 65% on S, 32% on Pt", "1.43: up, filled, 55% on S, 43% on Pt", "0.02: down, filled, 70% on S, 25% on Pt", "0.13: down, filled, 63% on S, 19% on Pt, 18% on Rh", "0.18: down, filled, 72% on S, 26% on Pt", "0.21: down, filled, 65% on S, 22% on Pt, 13% on Rh", "0.26 (×2): down, filled, 72% on S, 23% on Pt, 6% on Rh", "0.41: down, filled, 55% on S, 29% on Pt, 16% on Rh", "1.39: down, filled, 58% on S, 33% on Pt, 9% on Rh", "2.56: down, empty, 51% on S, 48% on Pt"], "r²SCAN+rVV10 with spin–orbit coupling": ["0.11 (×4): filled", "0.22 (×4): filled", "0.25 (×2): filled", "0.33 (×2): filled", "0.54 (×2): filled", "0.76: filled", "1.07: filled", "1.42: filled", "1.93: empty"]}, "charge_correction_eV": 3.21, "nearest_atoms": ["Rh 0.00 -1.01 -0.04", "S 0.00 -3.00 -1.14", "S 1.73 -0.04 -1.24", "S -1.73 -0.04 -1.24", "Pt -1.71 1.97 -0.07", "Pt 1.71 1.97 -0.07", "S 1.76 -1.99 1.23", "S -1.76 -1.99 1.23", "S 0.00 2.98 -1.26", "S -1.75 4.01 1.13", "S 1.75 4.01 1.13", "S 3.48 1.02 1.16", "S -3.48 1.02 1.16", "Pt 1.75 -4.05 0.04", "Pt -1.75 -4.05 0.04", "Pt 3.51 -1.02 -0.02", "Pt -3.51 -1.02 -0.02"]}], "run_times": ["r²SCAN+rVV10 single point in our DFT code (36 atoms): 13 s on 4 vCPUs (AMD EPYC).", "r²SCAN+rVV10 rough relaxations of the search, up to eight in turn, in our DFT code, 15 runs (35 atoms): 32 to 737 s each on 4 vCPUs (AMD EPYC 9755).", "relaxations with a learned potential, and not DFT (35 atoms): 8 s on one shared H100.", "r²SCAN+rVV10 single point in our DFT code, 7 runs (74 to 75 atoms): 23 to 124 s each on 16 vCPUs (AMD EPYC, AMD EPYC 9755, Intel Xeon 6975P-C).", "r²SCAN+rVV10 relaxation in our DFT code, 7 runs (74 atoms): 73 to 177 s each on 16 vCPUs (AMD EPYC 9755, Intel Xeon 6975P-C).", "HSE06 single point in our DFT code (75 atoms): 12 s on one H200.", "HSE06 relaxation in our DFT code, 8 runs (74 atoms): 11 to 30 s each on one H100.", "HSE06 search for a lower electronic state in our DFT code, 5 runs (74 atoms): 20 to 59 s each on one H100.", "r²SCAN+rVV10 search for a lower electronic state in our DFT code, 5 runs (74 atoms): 209 to 687 s each on 16 vCPUs (AMD EPYC 9755, Intel Xeon 6975P-C).", "screened hybrid single point in our DFT code (75 atoms): 20 s on one H200.", "screened hybrid single point with a search for a lower electronic state in our DFT code, 5 runs (74 atoms): 30 to 69 s each on one H100.", "rev-vdW-DF2 single point in our DFT code (75 atoms): 12 s on 16 vCPUs (AMD EPYC).", "rev-vdW-DF2 relaxation with a search for a lower electronic state in our DFT code, 5 runs (74 atoms): 50 to 192 s each on 16 vCPUs (AMD EPYC 9755).", "r²SCAN+rVV10 spin–orbit single point in our DFT code (75 atoms): 12 s on one H200.", "r²SCAN+rVV10 spin–orbit single point with a search for a lower electronic state in our DFT code, 5 runs (74 atoms): 15 to 23 s each on one H100."]}